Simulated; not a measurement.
{"material": "amorphous SiO₂/largely crystalline HfO₂ with an oxide layer of 75% Ti and 25% Bi", "family": "dipole layers between amorphous silica and largely crystalline hafnia", "design": {"dopant": "Ti", "codopant": "Bi", "share": 25}, "added_cations_1e14_per_cm2": {"Bi": 1.81, "Ti": 5.44}, "method": "Learned potentials made this structure. NEP89 quenched the two films, and PET-MAD relaxed them, and then, with every mass set to 25 u, melted the middle of the stack at 5000 K, held it at 3200 K for 4.5 ps, cooled it to 1400 K in 9 ps and then to 100 K, and relaxed it. r²SCAN at 500 eV (PAW, Γ point, dipole correction) then relaxed it for up to 12 steps, towards 0.12 eV/Å. Atoms tagged 0 stayed where the potentials put them, and those tagged 2 moved as one body. The undoped stacks' and crystalline oxides' values were calculated beforehand in the DFT code, with the same PAW files. A threshold shift is the vacuum step of a blank, which is the same stack with a layer of HfO₂, less this stack's.", "check_against_measurements": "This method missed its check: for six elements, differences between mean shifts were 0.32 V off, where 0.25 was allowed and predicting no change gives 0.44. That supports a large change's direction, and not its size. The other quantities are unchecked. No measured shift was compared for Bi. Measured with Ti alone, in other stacks: about +0.25 V for 1 nm of its oxide (Maeng et al., Applied Physics Letters 96, 082905, 2010).", "limits": "There is no silicon channel, gate metal or fixed charge, and the layer was put at the interface by hand. The potentials have no explicit long-range electrostatics. PET-MAD's energies favour large dipoles more than r²SCAN's do, so it probably exaggerates differences between layers. The slab's free faces can set its gap. The melt's height is fixed by an assumed volume for each oxide, which the added thickness mostly repeats.", "note": "This is one small glass. Its step scatters from glass to glass by 0.6 to 1.2 V, depending on the layer, so only the mean of many is a prediction. A state's shares are as the DFT code divides it among the atoms, and another division would give other shares.", "zero_of_the_shifts": "The blank only adds HfO₂ to HfO₂, which should shift nothing, yet its vacuum step lies 0.26 ± 0.05 V from that of the stack with no layer, for an unknown cause. So the zero of these shifts is unsure by about that much, and those from the blank were mostly more negative than the measured ones.", "threshold_shift_of_all_cells_V": {"mean": -0.28, "standard_error": 0.057, "cells": 126, "mean_from_the_stack_with_no_layer": -0.018}, "r2SCAN": {"vacuum_step_hafnia_less_silica_eV": -0.731, "slab_gap_eV": 2.926, "highest_filled_state_shares": {"Si": 0.0, "O": 0.95, "Hf": 0.05, "Ti": 0.0, "Bi": 0.0}, "lowest_empty_state_shares": {"Si": 0.02, "O": 0.21, "Hf": 0.0, "Ti": 0.76, "Bi": 0.01}, "threshold_shift_V": -0.535, "largest_force_left_eV_per_angstrom": 0.052, "dopants": {"Bi": {"effective_coordination_number": 2.95, "oxygen_bond_angstrom": 2.127, "share_of_its_oxygens_on_Si": 0.29, "share_of_its_oxygens_on_Hf": 0.57}, "Ti": {"effective_coordination_number": 4.36, "oxygen_bond_angstrom": 1.868, "share_of_its_oxygens_on_Si": 0.42, "share_of_its_oxygens_on_Hf": 0.46}}, "Si_O_Si_bridges": 40, "oxygens_on_one_Si": 16, "O_O_bonds": 0}, "structure_from_the_learned_potentials": {"cell_angstrom": [10.5, 10.5, 29.0], "elements": "Si O Si O O O O O O Si O O Si O O O Si O O O Si O O O Si O O O O O Si O Si Si Si Si Si Si O O O O O Si Si O O O Si O O Si O Si Si O O Si O Si O O O O Si O O O O O Si O O O O Hf O O O O Hf O O Hf O Hf Hf O O O O O Hf O Hf O Hf O Hf Hf Hf O Hf O Hf O Hf O Hf O O Hf O O Hf O Hf O O O O O O Hf Hf Hf Hf O O O O Hf O O O O O O O O O Hf O O O O O Ti O Bi Bi O O O O Ti Ti O O Ti Ti O O O O O Ti", "tags": "11010110011110111000000011111010111100011100100100101001100110111001000112222112122212121111211211121212221122211211221112111221122222221111221211111111111111111111111", "positions_angstrom": [[7.865, 4.309, 9.454], [8.003, 3.185, 14.02], [9.562, 9.841, 6.506], [5.73, 6.558, 14.01], [8.583, 8.67, 5.898], [7.968, 1.414, 10.167], [0.012, 3.495, 12.276], [3.155, 3.699, 8.062], [9.185, 4.072, 5.802], [2.871, 5.13, 11.236], [1.553, 10.375, 9.815], [10.008, 1.471, 13.981], [7.259, 7.3, 9.613], [2.905, 9.26, 7.794], [4.181, 9.601, 10.006], [5.247, 1.626, 10.706], [2.696, 9.258, 9.426], [1.441, 1.63, 7.497], [7.373, 2.01, 5.981], [2.531, 6.176, 7.511], [7.741, 3.559, 6.432], [5.068, 5.57, 7.791], [2.299, 7.861, 5.571], [6.284, 1.317, 8.253], [0.658, 2.291, 13.165], [1.134, 3.027, 9.776], [9.633, 10.227, 11.142], [3.223, 3.634, 11.688], [7.785, 0.86, 12.711], [8.574, 0.166, 7.523], [8.088, 0.244, 11.26], [7.752, 3.458, 8.088], [5.374, 9.003, 10.934], [6.499, 1.966, 9.732], [5.772, 5.04, 16.782], [8.384, 1.6, 14.027], [7.122, 0.737, 6.996], [2.515, 6.272, 5.894], [0.587, 4.054, 7.517], [1.058, 8.456, 16.803], [1.254, 5.32, 10.934], [3.668, 5.515, 9.906], [2.121, 0.061, 5.593], [1.067, 1.28, 5.928], [8.698, 7.199, 12.337], [4.037, 5.784, 5.417], [10.129, 0.573, 5.594], [2.132, 7.925, 10.23], [3.575, 5.255, 8.346], [0.416, 9.106, 7.018], [7.426, 5.786, 9.162], [7.108, 8.424, 6.597], [1.18, 1.332, 11.974], [5.492, 5.781, 6.231], [1.964, 9.177, 6.468], [5.81, 7.569, 10.3], [6.818, 9.781, 10.914], [1.657, 3.068, 8.233], [7.347, 8.009, 8.157], [0.266, 4.004, 10.766], [8.403, 7.538, 10.756], [6.373, 9.893, 6.438], [3.12, 6.284, 12.339], [1.762, 2.714, 14.224], [0.747, 10.489, 11.219], [0.985, 2.749, 5.219], [1.237, 5.369, 5.346], [6.644, 3.549, 10.202], [6.233, 7.219, 5.965], [6.572, 4.59, 5.905], [0.334, 4.105, 5.916], [10.346, 7.225, 12.493], [0.232, 9.447, 19.321], [2.296, 7.917, 21.96], [0.533, 2.983, 23.776], [4.045, 6.803, 22.247], [5.791, 5.396, 21.761], [4.38, 4.89, 15.947], [4.045, 0.881, 20.063], [7.549, 0.176, 23.712], [5.897, 0.045, 19.575], [4.041, 2.987, 23.774], [0.54, 0.174, 23.718], [4.039, 1.552, 22.249], [0.543, 1.412, 20.115], [0.545, 6.8, 22.254], [9.449, 5.476, 19.599], [7.537, 2.986, 23.771], [9.42, 7.087, 18.3], [5.651, 6.325, 17.849], [2.492, 8.646, 19.298], [1.731, 1.15, 17.832], [9.288, 4.136, 23.349], [6.98, 5.009, 15.717], [5.497, 5.092, 19.676], [2.284, 0.14, 21.764], [9.2, 0.285, 19.59], [5.562, 8.602, 18.971], [0.168, 2.761, 18.396], [2.287, 4.135, 23.349], [2.214, 0.102, 19.568], [5.789, 2.668, 21.954], [3.698, 6.518, 14.504], [4.038, 5.427, 23.715], [0.535, 1.55, 22.247], [4.052, 8.235, 23.775], [7.397, 7.73, 18.31], [0.645, 6.663, 20.132], [5.79, 4.137, 23.343], [7.545, 8.236, 23.773], [5.796, 7.92, 21.952], [3.914, 7.862, 18.012], [1.361, 3.752, 17.165], [9.288, 5.396, 21.768], [2.326, 5.234, 19.661], [4.174, 7.707, 16.008], [9.298, 9.388, 23.344], [9.299, 7.918, 21.96], [0.65, 4.146, 19.84], [6.178, 0.717, 17.8], [7.284, 8.094, 16.365], [0.55, 8.233, 23.781], [6.02, 3.939, 17.96], [6.458, 8.323, 14.639], [2.58, 3.748, 15.698], [7.54, 1.552, 22.243], [5.798, 9.385, 23.344], [7.46, 6.231, 19.928], [7.851, 9.339, 19.338], [5.793, 0.143, 21.761], [7.536, 5.428, 23.721], [7.545, 6.803, 22.248], [4.042, 0.176, 23.717], [2.286, 2.664, 21.964], [9.294, 0.143, 21.757], [2.282, 5.392, 21.765], [2.306, 10.392, 14.981], [5.144, 9.914, 14.807], [4.116, 6.538, 20.066], [1.383, 9.388, 12.229], [0.539, 5.425, 23.726], [2.297, 9.385, 23.349], [7.467, 1.288, 20.192], [9.287, 2.67, 21.955], [2.326, 6.459, 18.078], [4.784, 8.907, 12.445], [9.368, 1.323, 17.974], [7.0, 4.732, 13.845], [5.587, 3.739, 13.148], [0.7, 8.972, 14.846], [6.338, 2.05, 16.357], [3.908, 2.092, 16.15], [2.435, 8.063, 13.86], [2.138, 5.414, 14.802], [9.091, 4.035, 18.383], [4.616, 2.553, 12.15], [1.605, 7.553, 11.987], [8.095, 5.731, 12.756], [3.876, 4.001, 19.655], [3.794, 9.967, 13.688], [0.788, 7.895, 18.532], [3.971, 1.142, 13.061], [9.333, 4.32, 10.114], [7.772, 0.824, 15.289], [3.734, 9.955, 17.643], [8.003, 8.282, 13.349], [2.954, 0.616, 16.595]]}, "structure_after_r2SCAN": {"cell_angstrom": [10.5, 10.5, 29.0], "elements": "Si O Si O O O O O O Si O O Si O O O Si O O O Si O O O Si O O O O O Si O Si Si Si Si Si Si O O O O O Si Si O O O Si O O Si O Si Si O O Si O Si O O O O Si O O O O O Si O O O O Hf O O O O Hf O O Hf O Hf Hf O O O O O Hf O Hf O Hf O Hf Hf Hf O Hf O Hf O Hf O Hf O O Hf O O Hf O Hf O O O O O O Hf Hf Hf Hf O O O O Hf O O O O O O O O O Hf O O O O O Ti O Bi Bi O O O O Ti Ti O O Ti Ti O O O O O Ti", "tags": "11010110011110111000000011111010111100011100100100101001100110111001000112222112122212121111211211121212221122211211221112111221122222221111221211111111111111111111111", "positions_angstrom": [[7.877, 4.284, 9.463], [7.983, 3.007, 13.948], [9.562, 9.841, 6.506], [5.725, 6.447, 13.963], [8.583, 8.67, 5.898], [8.002, 1.4, 10.124], [0.051, 3.42, 12.294], [3.155, 3.699, 8.062], [9.185, 4.072, 5.802], [2.869, 5.039, 11.22], [1.628, 10.355, 9.825], [9.99, 1.314, 13.905], [7.292, 7.263, 9.597], [2.905, 9.26, 7.794], [4.229, 9.524, 9.988], [5.279, 1.559, 10.704], [2.735, 9.216, 9.424], [1.441, 1.63, 7.497], [7.373, 2.01, 5.981], [2.531, 6.176, 7.511], [7.741, 3.559, 6.432], [5.068, 5.57, 7.791], [2.299, 7.861, 5.571], [6.284, 1.317, 8.253], [0.657, 2.193, 13.184], [1.126, 2.982, 9.768], [9.689, 10.197, 11.062], [3.193, 3.545, 11.682], [7.769, 0.729, 12.612], [8.574, 0.166, 7.523], [8.132, 0.177, 11.157], [7.752, 3.458, 8.088], [5.434, 8.938, 10.902], [6.518, 1.946, 9.734], [5.809, 4.773, 16.641], [8.367, 1.422, 13.946], [7.122, 0.737, 6.996], [2.515, 6.272, 5.894], [0.587, 4.054, 7.517], [1.009, 8.107, 16.658], [1.255, 5.26, 10.92], [3.676, 5.466, 9.911], [2.121, 0.061, 5.593], [1.067, 1.28, 5.928], [8.723, 7.104, 12.302], [4.037, 5.784, 5.417], [10.129, 0.573, 5.594], [2.162, 7.877, 10.208], [3.575, 5.255, 8.346], [0.416, 9.106, 7.018], [7.471, 5.759, 9.121], [7.108, 8.424, 6.597], [1.242, 1.272, 11.989], [5.492, 5.781, 6.231], [1.964, 9.177, 6.468], [5.849, 7.479, 10.314], [6.878, 9.708, 10.766], [1.657, 3.068, 8.233], [7.347, 8.009, 8.157], [0.268, 3.94, 10.781], [8.458, 7.477, 10.724], [6.373, 9.893, 6.438], [3.122, 6.186, 12.321], [1.685, 2.572, 14.338], [0.797, 10.444, 11.212], [0.985, 2.749, 5.219], [1.237, 5.369, 5.346], [6.655, 3.526, 10.21], [6.233, 7.219, 5.965], [6.572, 4.59, 5.905], [0.334, 4.105, 5.916], [10.369, 7.147, 12.486], [0.15, 9.056, 19.1], [2.21, 7.423, 21.784], [0.447, 2.49, 23.599], [3.959, 6.309, 22.071], [5.704, 4.903, 21.585], [4.444, 4.606, 15.774], [3.955, 0.503, 19.936], [7.463, -0.317, 23.536], [5.799, -0.339, 19.413], [3.955, 2.494, 23.598], [0.453, -0.319, 23.542], [3.952, 1.058, 22.073], [0.478, 0.982, 19.937], [0.459, 6.306, 22.078], [9.365, 5.053, 19.422], [7.45, 2.492, 23.595], [9.332, 6.698, 18.154], [5.596, 6.001, 17.722], [2.367, 8.205, 19.253], [1.684, 0.839, 17.649], [9.201, 3.642, 23.172], [7.046, 4.86, 15.623], [5.414, 4.684, 19.524], [2.197, -0.354, 21.588], [9.132, -0.104, 19.41], [5.495, 8.209, 18.912], [0.167, 2.374, 18.296], [2.201, 3.641, 23.173], [2.148, -0.328, 19.397], [5.702, 2.174, 21.778], [3.672, 6.33, 14.472], [3.951, 4.933, 23.539], [0.449, 1.056, 22.07], [3.965, 7.742, 23.599], [7.335, 7.351, 18.178], [0.564, 6.19, 19.928], [5.704, 3.643, 23.167], [7.458, 7.742, 23.597], [5.709, 7.426, 21.776], [3.822, 7.488, 17.996], [1.66, 3.546, 17.48], [9.202, 4.902, 21.592], [2.211, 4.712, 19.405], [4.085, 7.468, 15.988], [9.212, 8.894, 23.168], [9.212, 7.424, 21.784], [0.496, 3.674, 19.821], [6.014, 0.352, 17.617], [7.226, 7.854, 16.262], [0.463, 7.739, 23.605], [6.047, 3.627, 17.78], [6.437, 8.206, 14.557], [2.614, 3.572, 15.778], [7.454, 1.058, 22.066], [5.712, 8.891, 23.168], [7.39, 5.806, 19.775], [7.777, 8.98, 19.122], [5.706, -0.351, 21.585], [7.45, 4.935, 23.544], [7.458, 6.309, 22.072], [3.955, -0.317, 23.541], [2.2, 2.17, 21.787], [9.207, -0.351, 21.581], [2.195, 4.898, 21.589], [2.289, 10.235, 14.938], [5.03, 9.757, 14.863], [4.01, 6.092, 19.87], [1.412, 9.322, 12.216], [0.453, 4.931, 23.549], [2.21, 8.892, 23.173], [7.382, 0.879, 20.007], [9.201, 2.176, 21.779], [2.243, 6.103, 17.923], [4.892, 8.874, 12.435], [9.33, 0.972, 17.82], [7.041, 4.597, 13.773], [5.588, 3.661, 13.081], [0.659, 8.834, 14.792], [6.307, 1.755, 16.265], [3.902, 1.883, 16.141], [2.426, 7.927, 13.806], [2.133, 5.219, 14.858], [9.161, 3.703, 18.069], [4.604, 2.468, 12.137], [1.626, 7.479, 11.958], [8.127, 5.626, 12.685], [3.836, 3.561, 19.474], [3.773, 9.864, 13.653], [0.705, 7.47, 18.377], [4.0, 1.067, 13.099], [9.331, 4.267, 10.15], [7.758, 0.561, 15.152], [3.596, 9.613, 17.71], [8.014, 8.177, 13.302], [3.025, 0.343, 16.552]]}, "run_times": ["melt and quench of 2 cells with the learned potential PET-MAD, 64 runs (167 atoms): 2,158 to 6,281 s each on 4 vCPUs (AMD EPYC, Intel Xeon).", "r²SCAN relaxation, 128 runs (167 atoms): 103 to 1,185 s each on 16 vCPUs (AMD EPYC, Intel Xeon).", "HSE06 single point, 4 runs (167 atoms): 488 to 725 s each on 16 vCPUs (AMD EPYC, Intel Xeon)."]}